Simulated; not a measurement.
{"material": "amorphous SiO₂/largely crystalline HfO₂ with an oxide layer of 50% Ca and 50% Ta", "family": "dipole layers between amorphous silica and largely crystalline hafnia", "design": {"dopant": "Ta", "codopant": "Ca", "share": 50}, "added_cations_1e14_per_cm2": {"Ca": 3.63, "Ta": 3.63}, "method": "Learned potentials made this structure. NEP89 quenched the two films, and PET-MAD relaxed them, and then, with every mass set to 25 u, melted the middle of the stack at 5000 K, held it at 3200 K for 4.5 ps, cooled it to 1400 K in 9 ps and then to 100 K, and relaxed it. r²SCAN at 500 eV (PAW, Γ point, dipole correction) then relaxed it for up to 12 steps, towards 0.12 eV/Å. Atoms tagged 0 stayed where the potentials put them, and those tagged 2 moved as one body. The undoped stacks' and crystalline oxides' values were calculated beforehand in the DFT code, with the same PAW files. A threshold shift is the vacuum step of a blank, which is the same stack with a layer of HfO₂, less this stack's.", "check_against_measurements": "This method missed its check: for six elements, differences between mean shifts were 0.32 V off, where 0.25 was allowed and predicting no change gives 0.44. That supports a large change's direction, and not its size. The other quantities are unchecked. No measured shift was compared for Ca.", "limits": "There is no silicon channel, gate metal or fixed charge, and the layer was put at the interface by hand. The potentials have no explicit long-range electrostatics. PET-MAD's energies favour large dipoles more than r²SCAN's do, so it probably exaggerates differences between layers. The slab's free faces can set its gap. The melt's height is fixed by an assumed volume for each oxide, which the added thickness mostly repeats.", "note": "This is one small glass. Its step scatters from glass to glass by 0.6 to 1.2 V, depending on the layer, so only the mean of many is a prediction. A state's shares are as the DFT code divides it among the atoms, and another division would give other shares.", "zero_of_the_shifts": "The blank only adds HfO₂ to HfO₂, which should shift nothing, yet its vacuum step lies 0.26 ± 0.05 V from that of the stack with no layer, for an unknown cause. So the zero of these shifts is unsure by about that much, and those from the blank were mostly more negative than the measured ones.", "threshold_shift_of_all_cells_V": {"mean": -0.554, "standard_error": 0.076, "cells": 128, "mean_from_the_stack_with_no_layer": -0.289}, "r2SCAN": {"vacuum_step_hafnia_less_silica_eV": -1.348, "slab_gap_eV": 3.306, "highest_filled_state_shares": {"O": 0.94, "Si": 0.04, "Hf": 0.0, "Ca": 0.02, "Ta": 0.0}, "lowest_empty_state_shares": {"O": 0.33, "Si": 0.02, "Hf": 0.01, "Ca": 0.01, "Ta": 0.63}, "threshold_shift_V": -0.212, "largest_force_left_eV_per_angstrom": 0.102, "dopants": {"Ca": {"effective_coordination_number": 4.93, "oxygen_bond_angstrom": 2.346, "share_of_its_oxygens_on_Si": 0.35, "share_of_its_oxygens_on_Hf": 0.55}, "Ta": {"effective_coordination_number": 4.74, "oxygen_bond_angstrom": 1.917, "share_of_its_oxygens_on_Si": 0.5, "share_of_its_oxygens_on_Hf": 0.31}}, "Si_O_Si_bridges": 41, "oxygens_on_one_Si": 14, "O_O_bonds": 0}, "structure_from_the_learned_potentials": {"cell_angstrom": [10.5, 10.5, 29.0], "elements": "O O Si O O O O Si Si O O Si O O O Si O O Si Si Si O O Si O O O Si O O Si Si O O O O O Si Si O O O Si Si O O Si O O Si O O O O O O O O O Si O Si Si O O O O Si Si O O Si O Hf O Hf O Hf Hf O O Hf Hf O O O O Hf O O O O O O O Hf O Hf O Hf O Hf O O Hf O O Hf O O O Hf O Hf O O O O O Hf O O O Hf O O O O Hf Hf O Hf Hf Hf O O O Hf O O O O O Hf O O O O O O O O Ca O O Ta Ta O O Ta O Ta O Ca Ca Ca", "tags": "0111010001010011100100100000110011000100101011101110101000011010111101111122111211212222112221121111121221112222222211111211121212211212222112221111111111111111111111", "positions_angstrom": [[2.293, 9.936, 7.293], [7.926, 0.574, 10.084], [4.427, 0.658, 13.973], [3.061, 5.165, 11.009], [10.026, 10.475, 7.498], [8.311, 7.084, 9.715], [7.614, 9.796, 6.189], [3.198, 8.731, 6.698], [0.568, 2.601, 8.766], [2.983, 0.03, 10.581], [9.346, 1.275, 5.401], [10.427, 1.176, 13.224], [1.461, 1.271, 8.774], [9.196, 4.045, 5.532], [3.877, 1.414, 12.618], [6.726, 6.62, 9.795], [9.78, 9.866, 20.078], [6.15, 9.936, 8.345], [1.002, 10.329, 8.192], [5.982, 3.275, 14.46], [3.392, 6.002, 7.575], [3.493, 7.612, 7.851], [3.262, 0.218, 14.928], [0.441, 7.893, 5.898], [5.853, 1.203, 6.383], [0.282, 7.858, 7.54], [1.754, 5.787, 7.641], [6.083, 5.442, 6.84], [7.5, 2.974, 10.893], [5.368, 0.499, 10.729], [0.398, 6.431, 8.35], [9.341, 2.633, 6.322], [5.778, 7.729, 10.35], [3.598, 2.604, 10.198], [2.081, 8.043, 5.626], [0.166, 2.857, 7.224], [4.703, 9.292, 6.217], [3.019, 4.077, 9.795], [6.062, 10.117, 6.728], [10.09, 9.16, 5.317], [0.686, 2.435, 13.938], [6.029, 2.026, 8.844], [1.473, 3.685, 14.655], [9.2, 10.286, 6.093], [0.82, 9.541, 9.662], [1.471, 3.801, 9.368], [1.556, 9.868, 11.096], [9.614, 5.577, 7.754], [0.924, 0.472, 12.125], [3.938, 1.267, 11.013], [9.813, 2.41, 9.777], [6.267, 6.156, 8.283], [6.158, 8.924, 16.01], [4.55, 5.86, 6.373], [2.031, 8.655, 12.022], [10.116, 6.56, 5.386], [7.469, 5.895, 6.067], [5.995, 3.833, 6.844], [8.076, 2.392, 7.301], [6.414, 0.578, 9.493], [5.125, 9.663, 13.49], [9.087, 5.544, 6.178], [8.665, 1.87, 10.77], [3.85, 4.76, 8.544], [9.499, 8.17, 11.86], [9.367, 5.768, 11.995], [6.886, 5.455, 10.964], [9.495, 6.937, 10.776], [6.465, 2.39, 7.326], [5.654, 1.671, 14.47], [0.344, 6.607, 9.938], [6.705, 4.06, 11.741], [6.243, 9.792, 19.96], [8.065, 0.7, 19.488], [4.513, 0.506, 21.674], [8.005, 1.768, 23.252], [4.54, 9.875, 17.974], [0.813, 5.83, 19.578], [4.609, 5.791, 19.524], [6.251, 2.919, 23.681], [4.238, 7.406, 18.391], [6.118, 8.558, 18.328], [9.751, 4.354, 22.15], [1.375, 7.626, 18.863], [4.512, 5.756, 21.668], [9.758, 0.477, 23.627], [1.001, 0.511, 21.669], [4.507, 7.015, 23.25], [4.601, 2.002, 17.763], [0.347, 7.35, 14.174], [9.76, 8.169, 23.68], [8.008, 8.484, 21.866], [4.509, 8.483, 21.861], [8.102, 9.578, 18.081], [8.565, 5.937, 14.989], [4.505, 1.768, 23.253], [4.66, 4.551, 17.959], [2.772, 8.821, 17.973], [2.502, 3.321, 15.863], [6.287, 3.079, 18.209], [1.021, 10.047, 17.975], [1.002, 1.768, 23.251], [2.705, 4.915, 19.84], [1.002, 3.235, 21.86], [1.004, 7.019, 23.246], [2.923, 1.989, 19.698], [9.693, 4.607, 19.999], [0.722, 6.562, 16.145], [6.261, 0.478, 23.624], [4.504, 3.23, 21.858], [2.754, 5.726, 23.612], [9.757, 9.606, 22.153], [8.0, 5.761, 21.669], [2.753, 4.349, 22.147], [8.002, 3.234, 21.862], [0.996, 5.759, 21.666], [6.27, 1.825, 19.786], [6.299, 7.084, 19.805], [7.84, 1.836, 17.767], [1.091, 0.953, 19.516], [0.75, 5.227, 17.698], [2.755, 8.166, 23.678], [2.244, 7.871, 16.212], [4.499, 0.719, 19.536], [6.281, 4.498, 19.961], [6.255, 5.726, 23.626], [9.517, 7.079, 19.546], [6.255, 8.168, 23.683], [10.021, 8.688, 18.483], [6.26, 9.601, 22.155], [8.013, 0.51, 21.671], [2.969, 3.188, 17.806], [7.921, 5.867, 19.542], [6.253, 4.353, 22.152], [1.194, 2.301, 17.99], [9.752, 2.92, 23.68], [2.755, 0.477, 23.62], [8.006, 7.016, 23.254], [2.754, 2.918, 23.678], [10.041, 0.082, 14.353], [9.742, 1.794, 19.659], [1.007, 8.486, 21.856], [9.751, 5.727, 23.622], [2.758, 9.602, 22.153], [7.083, 3.809, 13.339], [9.858, 7.96, 16.592], [0.426, 4.789, 15.18], [4.53, 6.893, 13.18], [7.606, 8.105, 13.839], [6.607, 3.706, 15.926], [7.349, 6.955, 17.561], [9.171, 1.621, 12.288], [8.435, 9.827, 15.769], [7.854, 4.585, 17.878], [5.795, 6.395, 15.41], [3.897, 5.102, 12.77], [7.25, 5.598, 16.237], [2.272, 4.51, 13.467], [4.682, 4.201, 14.278], [9.239, 7.013, 13.411], [2.8, 9.878, 19.943], [5.822, 8.084, 14.408], [5.098, 3.929, 11.81], [1.63, 9.335, 14.279], [9.751, 3.258, 17.941], [4.246, 8.636, 11.414]]}, "structure_after_r2SCAN": {"cell_angstrom": [10.5, 10.5, 29.0], "elements": "O O Si O O O O Si Si O O Si O O O Si O O Si Si Si O O Si O O O Si O O Si Si O O O O O Si Si O O O Si Si O O Si O O Si O O O O O O O O O Si O Si Si O O O O Si Si O O Si O Hf O Hf O Hf Hf O O Hf Hf O O O O Hf O O O O O O O Hf O Hf O Hf O Hf O O Hf O O Hf O O O Hf O Hf O O O O O Hf O O O Hf O O O O Hf Hf O Hf Hf Hf O O O Hf O O O O O Hf O O O O O O O O Ca O O Ta Ta O O Ta O Ta O Ca Ca Ca", "tags": "0111010001010011100100100000110011000100101011101110101000011010111101111122111211212222112221121111121221112222222211111211121212211212222112221111111111111111111111", "positions_angstrom": [[2.293, 9.936, 7.293], [7.891, 0.599, 10.095], [4.328, 0.57, 13.866], [2.978, 5.166, 10.938], [10.026, 10.475, 7.498], [8.338, 7.047, 9.677], [7.614, 9.796, 6.189], [3.198, 8.731, 6.698], [0.568, 2.601, 8.766], [2.938, -0.002, 10.526], [9.346, 1.275, 5.401], [10.361, 1.213, 13.14], [1.461, 1.271, 8.774], [9.196, 4.045, 5.532], [3.773, 1.403, 12.556], [6.743, 6.66, 9.775], [9.676, 9.78, 19.797], [6.15, 9.936, 8.345], [1.002, 10.329, 8.192], [5.872, 3.144, 14.296], [3.392, 6.002, 7.575], [3.493, 7.612, 7.851], [3.171, 0.145, 14.836], [0.441, 7.893, 5.898], [5.853, 1.203, 6.383], [0.282, 7.858, 7.54], [1.754, 5.787, 7.641], [6.083, 5.442, 6.84], [7.512, 3.086, 10.742], [5.323, 0.498, 10.704], [0.398, 6.431, 8.35], [9.341, 2.633, 6.322], [5.84, 7.832, 10.274], [3.532, 2.571, 10.137], [2.081, 8.043, 5.626], [0.166, 2.857, 7.224], [4.703, 9.292, 6.217], [2.992, 4.059, 9.753], [6.062, 10.117, 6.728], [10.09, 9.16, 5.317], [0.638, 2.48, 13.807], [6.029, 2.026, 8.844], [1.359, 3.752, 14.535], [9.2, 10.286, 6.093], [0.778, 9.525, 9.627], [1.445, 3.817, 9.338], [1.499, 9.872, 11.051], [9.614, 5.577, 7.754], [0.844, 0.492, 12.037], [3.883, 1.242, 10.958], [9.815, 2.4, 9.76], [6.267, 6.156, 8.283], [6.027, 8.89, 15.831], [4.55, 5.86, 6.373], [1.96, 8.655, 11.968], [10.116, 6.56, 5.386], [7.469, 5.895, 6.067], [5.995, 3.833, 6.844], [8.076, 2.392, 7.301], [6.39, 0.574, 9.492], [5.013, 9.609, 13.321], [9.087, 5.544, 6.178], [8.623, 1.922, 10.72], [3.85, 4.76, 8.544], [9.454, 8.103, 11.86], [9.376, 5.69, 11.935], [6.831, 5.547, 11.003], [9.501, 6.895, 10.765], [6.465, 2.39, 7.326], [5.599, 1.535, 14.349], [0.368, 6.614, 9.934], [6.639, 4.076, 11.631], [6.135, 9.733, 19.691], [7.923, 0.63, 19.216], [4.4, 0.416, 21.397], [7.892, 1.678, 22.976], [4.422, 9.892, 17.71], [0.697, 5.749, 19.326], [4.524, 5.764, 19.262], [6.138, 2.829, 23.404], [4.094, 7.419, 18.202], [5.978, 8.516, 18.081], [9.638, 4.264, 21.873], [1.204, 7.425, 18.269], [4.399, 5.666, 21.391], [9.644, 0.388, 23.35], [0.888, 0.421, 21.392], [4.394, 6.926, 22.973], [4.378, 2.086, 17.649], [0.343, 7.248, 14.079], [9.647, 8.079, 23.403], [7.895, 8.394, 21.589], [4.396, 8.393, 21.584], [7.991, 9.517, 17.798], [8.308, 5.778, 14.781], [4.392, 1.678, 22.976], [4.656, 4.631, 17.652], [2.687, 8.823, 17.672], [2.402, 3.397, 15.719], [6.136, 3.035, 17.984], [0.879, 9.937, 17.689], [0.889, 1.679, 22.974], [2.637, 4.8, 19.58], [0.888, 3.145, 21.583], [0.891, 6.929, 22.969], [2.704, 1.915, 19.543], [9.603, 4.535, 19.701], [0.771, 6.541, 16.082], [6.148, 0.388, 23.347], [4.391, 3.14, 21.581], [2.641, 5.636, 23.335], [9.644, 9.516, 21.876], [7.887, 5.672, 21.392], [2.64, 4.259, 21.87], [7.889, 3.144, 21.585], [0.883, 5.669, 21.389], [6.14, 1.756, 19.549], [6.191, 7.031, 19.562], [7.68, 1.762, 17.511], [0.936, 0.839, 19.252], [0.95, 4.941, 17.534], [2.642, 8.076, 23.401], [2.267, 7.864, 15.904], [4.334, 0.72, 19.286], [6.176, 4.436, 19.713], [6.142, 5.636, 23.349], [9.443, 6.997, 19.283], [6.142, 8.078, 23.406], [9.872, 8.612, 18.181], [6.147, 9.511, 21.878], [7.9, 0.421, 21.394], [2.687, 3.287, 17.693], [7.81, 5.81, 19.279], [6.14, 4.263, 21.875], [1.084, 2.138, 17.691], [9.639, 2.83, 23.403], [2.642, 0.387, 23.343], [7.893, 6.926, 22.977], [2.64, 2.828, 23.401], [9.968, 0.129, 14.267], [9.606, 1.721, 19.371], [0.894, 8.396, 21.579], [9.638, 5.637, 23.345], [2.645, 9.512, 21.876], [6.98, 3.688, 13.206], [9.745, 7.81, 16.324], [0.256, 4.8, 15.086], [4.476, 6.868, 12.989], [7.554, 8.081, 13.751], [6.459, 3.598, 15.76], [7.232, 6.896, 17.345], [9.09, 1.684, 12.247], [8.239, 9.856, 15.499], [7.757, 4.517, 17.653], [5.587, 6.374, 15.239], [3.823, 5.084, 12.67], [7.018, 5.51, 16.055], [2.156, 4.646, 13.399], [4.557, 4.045, 14.098], [9.21, 6.892, 13.389], [2.649, 9.774, 19.657], [5.739, 8.034, 14.226], [5.036, 3.941, 11.632], [1.506, 9.31, 14.15], [9.639, 3.157, 17.628], [4.152, 8.555, 11.254]]}, "run_times": ["melt and quench of 2 cells with the learned potential PET-MAD, 64 runs (166 atoms): 2,098 to 5,606 s each on 4 vCPUs (AMD EPYC, Intel Xeon).", "r²SCAN relaxation, 128 runs (166 atoms): 123 to 838 s each on 16 vCPUs (AMD EPYC, Intel Xeon).", "HSE06 single point, 4 runs (166 atoms): 647 to 908 s each on 16 vCPUs (AMD EPYC, Intel Xeon)."]}